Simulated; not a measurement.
{"formula": "Y2FeIr4B4", "space_group": "Fmmm", "property": "Mössbauer parameters", "of": {"nucleus": "57Fe"}, "method": {"name": "r²SCAN", "program": "dft", "known_error": "In our tests its isomer shifts missed 37 measured ones by 0.07 mm/s on average, and its splittings were typically a quarter off, but far more in FeSi, FeP and FeSe and where d orbitals are nearly degenerate."}, "notes": ["The parameters are for atoms at rest. Velocities are for the γ ray of 14.41 keV. The splitting has the sign of eQVzz, for the excited level's tabulated quadrupole moment Q of +160 mb (Stone, IAEA, INDC(NDS)-0833, 2021).", "The isomer shift is against α-iron, at room temperature, from the density at the nucleus by a straight line that is fitted to the measured shifts of 37 sites.", "Spin–orbit coupling is left out, which can move the gradients at and beside Ir. In our tests it moved some heavy elements' by next to nothing, and Bi's in Bi₂Se₃ by over half.", "The remaining notes are on the crystal's structure and ground state.", "r²SCAN puts the magnetic metals Cr, Fe and Co too low in energy beside many of their compounds, so one that has been made can seem unstable, most of all where that element is among its competing phases."], "structure": {"cell": {"a": 5.441, "b": 9.385, "c": 11.331}, "sites": [["Y", "8i", 0, 0, 0.3627], ["Fe", "4a", 0, 0, 0], ["Ir", "8e", 0.25, 0.25, 0], ["Ir", "8f", 0.25, 0.25, 0.25], ["B", "16m", 0, 0.1478, 0.1298]], "relaxed_in": "r²SCAN", "starting_structure": "a calculated one from the Open Quantum Materials Database"}, "values": {"sites": {"Fe": {"isomer_shift_mm_per_s": 0.03, "quadrupole_splitting_mm_per_s": -0.63, "Vzz_1e21_V_per_m2": -3.79, "asymmetry": 0.2, "Vzz_axis": "along c"}}}, "ground_state": {"method": "r²SCAN", "program": "dft", "energy_above_hull_meV_per_atom": 54, "magnetic_order": "none"}, "notes_on_the_results": {"notes": ["By Löwdin's projections, Fe's d orbitals hold 6.95 electrons, and dxy + dx²−y² − (dxz + dyz)/2 − dz² is −0.02, with z along the axis of Vzz. These counts move charge from anions to cations, so they compare only between sites with like neighbours, and to about 0.03 electron. A positive imbalance makes Vzz more positive, but uneven p orbitals, which aren't counted, often outweigh it."]}, "run_times": {"this_property": ["r²SCAN single point with electric field gradients, 2 runs (11 atoms): 11 s (9×9×9 k-mesh) and 16 s (1,372 k-points) on 16 vCPUs (AMD EPYC).", "r²SCAN single point (11 atoms, 9×9×9 k-mesh): 13 s on 16 vCPUs (AMD EPYC).", "Together these used 11 vCPU-minutes."]}}